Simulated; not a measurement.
{"formula": "CaPt2GaAl", "space_group": "I-4m2", "property": "orbital make-up of the electronic states", "method": {"name": "r²SCAN, with Löwdin's projections of the states", "program": "our DFT code", "known_error": "In our tests on 61 crystals, our DFT code and VASP agreed within 0.05 eV on a centre and 1 point on a share nine times in ten, but another choice of orbitals often changes a share by 10 to 60% of itself, and typically moves a centre by 0.1 eV, or by 0.3 for an early metal's d and 0.7 for a metal's p."}, "notes": ["Our DFT code projects the states on free atoms' orbitals, made orthogonal by Löwdin's method, and our own script averages over energy, so counts and shares are approximate.", "A shell's centre is the mean energy of the middle 80% of its filled states, over all its element's atoms, and its marks are the means around their 10% and 90% points. Its count includes its share of the bonds, so a formally empty shell has one too.", "Energies are from the Fermi level, and states are counted down to −12 eV, or −17 for Ga 4s, Ga 4p and Al 3p. A shell may have gaps between its marks, so its centre is a mean and needn't be a level. Weight in a distant band can pull a mark far out, and the centre too.", "Densities of states are of both spins, and are converged to about 5%, except beside narrow peaks and in dips. Those at the Fermi level are averaged over about 0.1 eV, so beside a steep edge they take in its tail.", "The rest of the states lies in shells that aren't named, such as most elements' outer s, or in no orbital, as between the atoms. Most metals' empty p shells aren't projected on, so their neighbours' counts and shares take in part of that weight.", "The empty d shell of Ca is projected on for the shares, and not for the counts.", "The d shell of Ca is wide enough to take in part of the neighbours' states, so its weight at the Fermi level can be too high.", "These states are calculated without spin–orbit coupling, which would split Pt 5d."], "structure": {"cell": {"a": 4.092, "c": 11.245}, "sites": [["Ca", "2a", 0, 0, 0], ["Pt", "4e", 0, 0, 0.3803], ["Ga", "2c", 0, 0.5, 0.25], ["Al", "2d", 0, 0.5, 0.75]], "relaxed_in": "r²SCAN", "starting_structure": "a calculated one from the Alexandria database"}, "values": {"filled_shells": {"Pt 5d": {"electrons_per_atom": 9.1, "centre_eV": -3.79, "lower_mark_eV": -5.2, "upper_mark_eV": -2.3}, "Ga 4s": {"electrons_per_atom": 1.2, "centre_eV": -7.06, "lower_mark_eV": -9.6, "upper_mark_eV": -1.4}, "Ga 4p": {"electrons_per_atom": 2.3, "centre_eV": -4.04, "lower_mark_eV": -7.4, "upper_mark_eV": -0.6}, "Al 3p": {"electrons_per_atom": 2.1, "centre_eV": -4.07, "lower_mark_eV": -8.3, "upper_mark_eV": -0.5}}, "states_at_the_fermi_level_per_eV_per_atom": 0.4, "mean_states_per_eV_per_atom_in_ranges_from_the_fermi_level": {"−1.5 to 0 eV": 0.38, "−0.3 to 0 eV": 0.4, "0 to 0.3 eV": 0.42, "0 to 1.5 eV": 0.44}, "shares_at_the_fermi_level_percent": {"Pt 5d": 23, "Ga 4p": 20, "Al 3p": 18, "Ca 3d": 16, "Ga 4s": 4, "the rest": 20}, "states_at_the_fermi_level_per_eV_per_atom_of_its_element": {"Ca 3d": 0.31, "Pt 5d": 0.23, "Ga 4s": 0.07, "Ga 4p": 0.39, "Al 3p": 0.37}}, "ground_state": {"method": "r²SCAN", "program": "our DFT code", "energy_above_hull_meV_per_atom": 35, "magnetic_order": "none"}, "notes_on_the_results": {"notes": ["Within 1.5 eV of the Fermi level the density of states, per eV and atom and averaged over about 0.1 eV, is highest (0.49) at +1.10 eV. Within 1.5 eV of the Fermi level it is lowest (0.31) at −1.45 eV."]}, "run_times": {"this_property": ["Our DFT code, r²SCAN single point with density of states, 2 runs (5 atoms, 9×9×9 k-mesh, 17×17×17 k-mesh for the density of states): 53 to 54 s each on 4 vCPUs (AMD EPYC).", "Of these, the runs added for the analysis of the shells (methods run: r²SCAN) used 3.6 vCPU-minutes.", "Of these, the runs added for the analysis of the Fermi level (methods run: r²SCAN) used 3.5 vCPU-minutes.", "A calculation may also rest on runs that weren't added for it."]}}